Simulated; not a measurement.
{"film": "amorphous In–Ga–Zn oxide (In:Ga:Zn = 1:3:6)", "defect": "an oxygen vacancy", "method": "Plane-wave PAW DFT in VASP 6.6.1, with the potentials In_d, Ga_d_GW, Zn, O and H, at 450 eV, in a periodic amorphous cell of about 72 metal atoms, made self-consistent at the one k-point (¼, ¼, ¼). Each run begins with a rough one in PBEsol, which in a charged cell gives a BRMIX warning, as it starts from neutral atoms. Every run is a single point at a structure that r²SCAN relaxed in our DFT code, in a cell that a learned potential had quenched. A defect's structure is a minimum from a search about one site. It needn't be the lowest there, nor its charge the stable one. The cell has one defect for about 100 O, and a uniform background cancels any charge. Its O are matched to the perfect film's by the least movement, which also names any vacant site, and a distance from the defect is from the nearest of that site and its H. r²SCAN and LAK are meta-GGAs, and HSE06 is a screened hybrid. A hyperfine coupling, as ESR or ENDOR sees it, is between the cell's one unpaired electron and a nucleus, with the atoms at rest, scalar relativity and no spin–orbit coupling. It has an isotropic (Fermi contact) part and a dipolar one, and its principal values include both. The core's polarisation is included for O, and left out for the metals. The nuclear g-factors are 5.586 for ¹H, −0.758 for ¹⁷O, 1.231 for ¹¹⁵In, 1.344 for ⁶⁹Ga and 0.350 for ⁶⁷Zn, from PySCF's table. An atom's spin is that within its own sphere, so the atoms' spins add up to less than one, and H's small sphere holds only about 37% of a neutral H atom's. The spread is the share of the atoms over which the spin lies, by the participation ratio of their spins' sizes. The pattern's standard deviation is that in field of all the ESR lines together, resolved splittings included, from the couplings of all the cell's In, Ga and H, taken as those isotopes, over all directions, at a g of 2 and in a much greater field. It isn't one line's width, and where one nucleus gives most of it, ESR may see separate lines. In, Ga and Zn count as bonded to O within 2.65, 2.35 and 2.5 Å, and to H within 2.45, 2.2 and 2.25, and H to O within 1.3.", "film's_making": "The film is modelled by 8 cubic, periodic and stoichiometric cells of 154 atoms, with no surface and no hydrogen of their own. A learned potential cooled each from a melt, at 10 K/ps from 1,900 to 700 K, at no pressure. r²SCAN relaxed the cells to zero pressure, though a cube keeps a shear stress of about 1 GPa, and aged them: it put a vacancy (neutral, and +2) or a proton at each O, or a hydride beside each metal atom, relaxed, undid that and relaxed again, and kept any form that was over 0.04 eV lower with no O–O or metal–metal bond. A wider search can still find lower ones. A sputtered or ALD film isn't made so, and its structure may differ.", "known_errors": "Such a form is almost never the stable one, and many sites have none. Of about 2,100, 99% lay over the mean of the two neighbouring charges in HSE06, and a neutral H atom by 1.7 to 3.2 eV. In eight small radicals in r²SCAN, each element's largest principal values were on average within 3% of those of PySCF with all electrons. In another, whose spin lies in a p orbital of O, r²SCAN's isotropic part there was 50% too large, and HSE06's 4%. At a Zn with spin in its d shell, the core's term that is left out can exceed the isotropic coupling. In six defects' cells in r²SCAN, four k-points moved the largest isotropic coupling by at most 3%, though in three the gap closed, so a larger cell, which wasn't tried, might not hold the electron so. LAK's and HSE06's values are at r²SCAN's structure, and would differ at their own. No second code has repeated a film.", "lab_check": "Against the largest principal values at ten nuclei, of interstitial Zn in ZnSe, H in CaF₂, muonium in MgO and the radicals ZnH, GaO and InO, HSE06's median miss was 5%, with eight within 30%, which passes our bars of 15% and three quarters. r²SCAN's was 5%, and LAK's 6%. But the only Ga and In among them, in GaO and InO, were 46 and 68% too small in HSE06, 30 and 44% in r²SCAN, and 10 and 12% in LAK. We found no measured coupling of a vacancy, or in a film.", "series": "Hyperfine couplings: oxygen vacancies in amorphous In–Ga–Zn oxide (In:Ga:Zn = 1:3:6)", "cell": {"name": "cell 2, site 124", "atoms_with_no_defect": "In7 Ga21 Zn42 O84", "side_Å": 12.38, "film's_density_g/cm³": 5.44}, "charge": "+1", "metals_about_the_vacant_site_in_the_perfect_film": "GaZn3", "about_this_form": ["A wider search in r²SCAN has since found a lower form at this site and charge."], "electrons": "one more than O²⁻, OH⁻, H⁻ and H₂ need", "spin's_spread": {"r²SCAN": 0.054, "LAK": 0.054, "HSE06": 0.048}, "atom_with_the_most_spin_in_its_sphere": {"r²SCAN": "Ga 23", "LAK": "Ga 23", "HSE06": "Ga 23"}, "nuclei,_which_are_any_H_and_the_atoms_with_the_most_spin_or_contact_density": [{"nucleus": "⁶⁹Ga of atom 23", "neighbours": "O at 1.79, 1.84 and 1.87 Å; nearest metal Ga at 2.62 Å", "from_the_defect_Å": 2.55, "in_the_perfect_film": "O at 1.79, 1.79, 1.85 and 1.93 Å; nearest metal Zn at 2.84 Å", "moved_from_there_Å": 0.63, "spin_in_s,_p_and_d": {"r²SCAN": "0.053 0.102 0.020", "LAK": "0.055 0.103 0.019", "HSE06": "0.057 0.109 0.021"}, "isotropic_coupling_MHz": {"r²SCAN": 984, "LAK": 992, "HSE06": 1034}, "principal_values_MHz": {"r²SCAN": [910, 917, 1125], "LAK": [914, 920, 1143], "HSE06": [956, 962, 1183]}}, {"nucleus": "⁶⁹Ga of atom 22", "neighbours": "O at 1.78, 1.82 and 1.84 Å; nearest metal Ga at 2.62 Å", "from_the_defect_Å": 5.09, "in_the_perfect_film": "O at 1.78, 1.81, 1.87 and 1.92 Å; nearest metal Zn at 2.84 Å", "moved_from_there_Å": 1.03, "spin_in_s,_p_and_d": {"r²SCAN": "0.036 0.084 0.022", "LAK": "0.038 0.086 0.022", "HSE06": "0.039 0.091 0.023"}, "isotropic_coupling_MHz": {"r²SCAN": 655, "LAK": 666, "HSE06": 699}, "principal_values_MHz": {"r²SCAN": [590, 595, 780], "LAK": [596, 601, 800], "HSE06": [631, 635, 831]}}, {"nucleus": "¹⁷O of atom 112", "neighbours_(and_how_many_O_each_metal_has)": "Ga at 1.79 Å (3 O), Ga at 1.83 Å (4 O), Zn at 2.10 Å (5 O)", "from_the_defect_Å": 3.11, "in_the_perfect_film": "Ga at 1.79 Å (4 O), Ga at 1.84 Å (4 O), Zn at 2.08 Å (5 O)", "moved_from_there_Å": 0.16, "spin_in_s,_p_and_d": {"r²SCAN": "0.005 0.065 0.000", "LAK": "0.006 0.066 0.000", "HSE06": "0.006 0.062 0.000"}, "isotropic_coupling_MHz": {"r²SCAN": -45.9, "LAK": -49.5, "HSE06": -45.3}, "principal_values_MHz": {"r²SCAN": [-32.4, -32.9, -72.4], "LAK": [-36.8, -37.0, -74.7], "HSE06": [-32.3, -32.9, -70.7]}}, {"nucleus": "¹⁷O of atom 127", "neighbours_(and_how_many_O_each_metal_has)": "Ga at 1.82 Å (3 O), Ga at 2.01 Å (5 O), In at 2.28 Å (6 O), Zn at 2.28 Å (4 O)", "from_the_defect_Å": 5.49, "in_the_perfect_film": "Ga at 1.81 Å (4 O), Ga at 1.99 Å (5 O), In at 2.30 Å (6 O), Zn at 2.32 Å (4 O)", "moved_from_there_Å": 0.16, "spin_in_s,_p_and_d": {"r²SCAN": "0.003 0.062 0.000", "LAK": "0.003 0.062 0.000", "HSE06": "0.003 0.060 0.000"}, "isotropic_coupling_MHz": {"r²SCAN": -21.3, "HSE06": -19.8}, "principal_values_MHz": {"r²SCAN": [-8.7, -9.0, -46.3], "LAK": [-12.3, -12.7, -47.8], "HSE06": [-7.6, -7.7, -44.1]}}, {"nucleus": "⁶⁹Ga of atom 25", "neighbours": "O at 1.80, 1.83, 1.84 and 1.90 Å; nearest metal Zn at 2.77 Å", "from_the_defect_Å": 3.07, "in_the_perfect_film": "O at 1.80, 1.84, 1.88 and 1.89 Å; nearest metal Zn at 2.76 Å", "moved_from_there_Å": 0.12, "spin_in_s,_p_and_d": {"r²SCAN": "0.002 0.005 0.003", "LAK": "0.002 0.006 0.003", "HSE06": "0.002 0.005 0.003"}, "isotropic_coupling_MHz": {"r²SCAN": 35.8, "LAK": 36.7, "HSE06": 34.6}, "principal_values_MHz": {"r²SCAN": [30.2, 31.5, 45.7], "LAK": [31.1, 32.3, 46.8], "HSE06": [29.3, 30.4, 43.9]}}, {"nucleus": "¹¹⁵In of atom 6", "neighbours": "O at 2.08, 2.15, 2.18, 2.24, 2.27 and 2.28 Å; nearest metal Ga at 3.01 Å", "from_the_defect_Å": 4.54, "in_the_perfect_film": "O at 2.07, 2.10, 2.14, 2.24, 2.25 and 2.30 Å; nearest metal Ga at 3.03 Å", "moved_from_there_Å": 0.1, "spin_in_s,_p_and_d": {"r²SCAN": "-0.001 -0.001 0.000", "LAK": "-0.001 -0.001 -0.001", "HSE06": "-0.001 -0.001 0.000"}, "isotropic_coupling_MHz": {"r²SCAN": -14.7, "LAK": -14.4, "HSE06": -16.0}, "principal_values_MHz": {"r²SCAN": [-13.7, -14.6, -15.8], "LAK": [-13.1, -14.4, -15.7], "HSE06": [-15.0, -15.9, -17.0]}}], "ESR_pattern's_standard_deviation_mT": {"whole": {"r²SCAN": 47.6, "LAK": 48.1, "HSE06": 50.2}, "without_the_nucleus_that_adds_most": {"r²SCAN": 26.5, "LAK": 27.0, "HSE06": 28.3}}, "run_times": ["r²SCAN single point with spin, and hyperfine couplings, in VASP (153 atoms): 1,697 s on 16 vCPUs (AMD EPYC).", "LAK single point with spin, and hyperfine couplings, in VASP (153 atoms): 1,944 s on 16 vCPUs (AMD EPYC).", "HSE06 single point with spin, and hyperfine couplings, in VASP (153 atoms): 2,880 s on 32 vCPUs (Intel Xeon)."]}